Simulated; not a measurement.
{"formula": "La2NiMnO6", "space_group": "R-3", "property": "effective masses", "method": {"name": "r²SCAN+U without spin–orbit coupling or phonons, as the bare bands' conductivity masses, averaged over each edge's carriers at 300 K", "program": "The DFT code and BoltzTraP2 26.3.1", "known_error": "We have no test on magnets, whose masses depend strongly on the functional and the U."}, "notes": ["A carrier's mass is the harmonic mean over directions.", "The distance to the next band is the least at one k-point, among the states within 0.1 eV of the edge.", "A density-of-states mass is that of one band with both spins which would hold as many carriers.", "The moments are held in their order, which a real crystal may have lost at 300 K. Another order, even of nearly the same energy, can halve or double a heavy mass.", "These masses can depend strongly on the U, and with the same U two codes differed by a quarter in one of our tests. Real carriers in such a crystal may hop as small polarons, which are left out.", "Coordinates of k are in the reciprocal axes of the conventional cell.", "The remaining notes are on the crystal's structure and ground state.", "In our tests on oxides, the gap in r²SCAN with a U missed measured ones by 0.5 eV on average, and was about as often too wide as too narrow.", "r²SCAN+U can choose the wrong magnetic order, or give one to a crystal that really has none."], "values": {"electron_mass_mₑ": 1.3, "electron_masses_by_direction_mₑ": {"in the ab plane": 1.4, "along c": 1.1}, "electron_density_of_states_mass_mₑ": 1.9, "effective_density_of_conduction_states_at_300_K_per_cm3": 6.3e+19, "conduction_bottom_at": "zone-boundary point k = (0, 0.5, 1)", "distance_to_the_next_conduction_band_of_its_spin_eV": 1.19, "distance_to_the_conduction_bottom_of_the_other_spin_eV": 1.02, "hole_mass_mₑ": 0.93, "hole_masses_by_direction_mₑ": {"in the ab plane": 0.92, "along c": 0.95}, "hole_density_of_states_mass_mₑ": 2.5, "effective_density_of_valence_states_at_300_K_per_cm3": 9.7e+19, "valence_top_at": "zone-boundary point k = (0.5, 0, 0.5)", "distance_to_the_next_valence_band_of_its_spin_eV": 0.02, "distance_to_the_valence_top_of_the_other_spin_eV": 0.61}, "structure": {"cell": {"a": 5.521, "c": 13.228}, "sites": [["La", "6c", 0, 0, 0.2501], ["Ni", "3a", 0, 0, 0], ["Mn", "3b", 0, 0, 0.5], ["O", "18f", 0.0127, 0.4462, 0.2483]], "relaxed_in": "r²SCAN+U (U = 2.4 eV on Ni and 1.7 eV on Mn)", "starting_structure": "a calculated one from the Open Quantum Materials Database"}, "ground_state": {"method": "r²SCAN+U", "program": "dft", "energy_above_hull_meV_per_atom": 0, "magnetic_order": "ferromagnetic"}, "run_times": {"this_property": ["r²SCAN+U single point with band energies, 5 runs (10 atoms, 8×8×8 k-mesh, spin-polarised): from 18 s (bands at 320 k-points) to 39 s (bands at 267 k-points) on 16 vCPUs, summing to 2.6 min.", "BoltzTraP2, band interpolation and Boltzmann transport (10 atoms, 4 bands, 603 irreducible k-points): 7 s on 4 vCPUs (Intel Xeon).", "Together these used 43 vCPU-minutes."]}}